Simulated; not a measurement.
{"formula": "CsCoVF6", "space_group": "P-1", "property": "relaxed structure and formation energy", "method": {"name": "r²SCAN+U (U = 2.3 eV on Co and 1 eV on V)", "program": "dft", "known_error": "On oxides and halides with a U in our tests, it missed measured formation enthalpies by 0.03 eV per atom and volumes by 1% on average. Its competing phases and elements may have used any of our builds. Put on one zero, their energies agreed within 0.13 meV per atom in nine of ten, but about one magnetic run in fifty ended in another state."}, "notes": ["A learned potential took the relaxation's first steps, and DFT finished it. No distortion of lower symmetry was looked for, except any that an order of spins or orbitals brings, so the crystal may be unstable against one.", "The hull is built from a list of measured and predicted phases of these elements, in the same method. Most of those were relaxed by a learned potential and then loosely by DFT, which in a few left the potential's cell as it was.", "The energies of the metals with a U, and of O₂, F₂ and Cl₂, each have a shift that is fitted to measured formation enthalpies.", "In our tests on fluorides of Cr and Co, the method favoured the metal's higher valence by about 0.2 eV per metal atom, which bears on the energy above the hull.", "A label such as Co1 counts that element's sites, in the structure's order.", "The crystal's structure is within 0.1 Å of space group C2/m.", "The formation energy is relative to bcc Cs, Co's fitted energy, V's fitted energy and F₂'s fitted energy.", "In our tests on five chlorides and bromides, the gap in r²SCAN with a U was up to 1.5 eV too narrow. We have tested no fluoride, whose gap may be several eV too narrow.", "r²SCAN+U can choose the wrong magnetic order, or give one to a crystal that really has none.", "With a U, an order of the d orbitals can distort a crystal far more than it really does."], "caution": "Some of these results are doubtful; see the notes after them.", "structure": {"cell": {"a": 7.337, "b": 7.37, "c": 7.373, "alpha": 61, "beta": 60.37, "gamma": 60.49}, "sites": [["Cs", "2i", 0.3744, 0.371, 0.375], ["Co", "1a", 0, 0, 0], ["Co", "1d", 0.5, 0, 0], ["V", "1b", 0, 0, 0.5], ["V", "1c", 0, 0.5, 0], ["F", "2i", 0.0547, 0.0832, 0.6724], ["F", "2i", 0.0586, 0.6714, 0.081], ["F", "2i", 0.0748, 0.6851, 0.6849], ["F", "2i", 0.3089, 0.3266, 0.9324], ["F", "2i", 0.3094, 0.9348, 0.3275], ["F", "2i", 0.3239, 0.9278, 0.9229]], "relaxed_in": "r²SCAN+U (U = 2.3 eV on Co and 1 eV on V)", "before_relaxation": {"source": "a calculated one from the Alexandria database", "space_group": "Imma", "cell": {"a": 7.424, "b": 7.586, "c": 10.665}, "sites": [["Cs", "4e", 0, 0.25, 0.6178], ["Co", "4c", 0.25, 0.25, 0.25], ["V", "4a", 0, 0, 0], ["F", "4e", 0, 0.25, 0.3232], ["F", "4e", 0, 0.25, 0.9343], ["F", "16j", 0.1883, 0.0508, 0.122]]}}, "values": {"formation_energy_eV_per_atom": -2.953, "energy_above_hull_meV_per_atom": 0, "band_gap_eV": 1.88, "gap_is_direct": false, "least_direct_gap_eV": 1.9, "density_g_per_cm3": 4.14, "volume_Å3_per_atom": 15.88, "magnetic_order": "ferrimagnetic", "kind_of_order_is_decided_in_this_method": false, "net_moment_μB_per_formula_unit": 0.0, "dimensions_of_bonding": 3, "is_polar": false, "nearest_neighbours_Å": {"V–F": 1.91, "Co–F": 1.99, "Cs–F": 3.11}, "neighbours": {"Cs": "18 F (6 at 3.11 to 3.25 and 12 at 3.67 to 3.84 Å)", "Co1 and Co2": "6 F at 1.99 to 2.06 Å [CoF₆ octahedron, angles 83 to 97°]", "V1 and V2": "6 F at 1.91 to 1.99 Å [VF₆ octahedron, angles 87 to 93°]", "F1 and F2": "1 V at 1.91 Å, 1 Co at 2.05 to 2.06 Å (V–F–Co 136 to 137°) and 2 Cs (1 at 3.18 to 3.20 and 1 at 3.67 Å)", "F3": "2 V at 1.99 Å (140° apart) and 3 Cs (1 at 3.25, 1 at 3.67 and 1 at 3.77 Å)", "F4 and F5": "1 V at 1.91 Å, 1 Co at 2.05 Å (V–F–Co 138°) and 1 Cs at 3.22 to 3.24 Å", "F6": "2 Co at 1.99 Å (134° apart) and 1 Cs at 3.11 Å"}, "shortest_distances_of_other_pairs_Å": {"Co–Co": 3.67, "Co–V": 3.69, "V–V": 3.74}, "lowest_mixture_of_other_formulas": [{"formula": "CsVF4", "space_group": "Pmmn", "share_of_atoms": 0.667, "formation_energy_eV_per_atom": -3.224, "structure_is_from": "the Materials Project"}, {"formula": "CoF2", "space_group": "P4_2/mnm", "share_of_atoms": 0.333, "formation_energy_eV_per_atom": -2.363, "structure_is_from": "the Materials Project"}], "energy_above_that_mixture_meV_per_atom": -16}, "notes_on_the_results": {"notes": ["The crystal's relaxation began in space group Imma with 18 atoms in the primitive cell, and didn't keep that symmetry.", "Through its 6 F, each Co shares corners with 2 Co (Co–F–Co 134°) and 4 V. Through its 6 F, each V shares corners with 4 Co and 2 V (V–F–V 140°). That count leaves out Cs.", "Another structure of this formula, one from the Materials Project in space group Imma, is level with the crystal, and has nearly the same volume.", "The magnetic order is undecided, since the lowest states are too close to rank with confidence. Its opposed Co and V moments are equal, as in an antiferromagnet, and it counts as ferrimagnetic only because no symmetry relates their sites.", "Occupations of the d shells' natural orbitals, out of 1 for each spin, with U = 2.3 eV on Co and 1 eV on V: Co2, majority 1.00 × 3, 0.99 × 2 and minority 1.00 × 2, 0.10, 0.07, 0.03; Co1, majority 1.00 × 3, 0.99 × 2 and minority 1.00 × 2, 0.10, 0.07, 0.03; V1, majority 0.99 × 2, 0.23, 0.17, 0.12 and minority 0.19, 0.16, 0.10, 0.07 × 2; V2, majority 0.99 × 2, 0.23, 0.17, 0.12 and minority 0.19, 0.16, 0.10, 0.07 × 2.", "The electrons with a U may settle in several states, and this is the lowest that a search found in this cell. The orbitals with a U have less symmetry than the starting structure, and the atoms were free to follow.", "The band gap runs from the top of the valence bands at the zone-boundary point k = (0, 0, 0.5) in the spin of the positive moments to the bottom of the conduction bands at the zone-boundary point k = (0.5, 0.5, 0.5) in the other. The least direct gap within one spin lies at Γ. Here k is in the reciprocal axes of the conventional cell."]}, "run_times": {"relaxation_and_ground_state": ["The learned potential PET-OMat, first guess at the structure, which DFT may not use (18 atoms): 9 s on 4 vCPUs (Intel Xeon).", "r²SCAN+U single point, 15 runs (18 atoms, 3×3×3 k-mesh): from 8 s (light settings) to 33 s (spin-polarised, light settings) on 4 vCPUs, summing to 5.2 min.", "r²SCAN+U single point, 34 runs (spin-polarised): from 6 s (18 atoms, 36 k-points, light settings) to 68 s (18 atoms, 180 k-points) on 16 vCPUs, summing to 14 min.", "r²SCAN+U search for the lowest filling of the orbitals, 3 runs (18 atoms, spin-polarised, light settings): from 44 s to 5.8 min (both of those: 12 k-points) on 4 vCPUs, summing to 11 min.", "r²SCAN+U relaxation, 6 runs (spin-polarised): from 21 s (18 atoms, 3×3×3 k-mesh, 4 steps) to 5.1 min (36 atoms, 90 k-points, 4 steps) on 16 vCPUs (Intel Xeon), summing to 8.0 min.", "r²SCAN+U single point with band energies, 2 runs (18 atoms, 180 k-points, spin-polarised): 40 s (bands at 37 k-points) and 66 s (bands at 113 k-points) on 16 vCPUs (Intel Xeon).", "Together these used 7.5 vCPU-hours."]}}